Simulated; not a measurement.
{"material": "amorphous Ge₃₀S₅₀Se₂₀", "nominal_atomic_percent": {"Ge": 30.0, "S": 50.0, "Se": 20.0}, "how_its_cells_were_made": "A learned potential (a NEP) cooled 6 melts of about 100 atoms (starting temperature 1200 K) at 0.7 K/ps, under 0.3 GPa, and another, PET-MAD, annealed them. VASP, in r²SCAN+rVV10 without spin, then relaxed each glass's atoms and volume at 0 K. The melts were cooled under a load, which was chosen to bring six trial glasses near their measured densities. So fast a quench leaves more disorder than a real glass has, and the composition may really crystallise or unmix.", "cells": 6, "density": {"method": "The volume that VASP's r²SCAN+rVV10 gave after the learned potential's quench.", "known_error": "It was about 4% under the measured density in 32 chalcogenide glasses and films.", "g_per_cm3": 3.11}, "thermal_conductivity": {"method": "Calculated by the harmonic theory of Allen and Feldman, in r²SCAN+rVV10 without spin, by our plane-wave PAW DFT code. That relaxed each cell's atoms again at its volume, to 0.003 eV/Å, and found its force constants by perturbation theory, at 300 eV and Γ. They were interpolated to 4×4×4 wavevectors, with the long-ranged forces of the Born charges. A mode's diffusivity sums its couplings to the others by the heat flux, and we gave that sum's delta function a Gaussian's standard deviation of 0.55 to 0.58 meV, which is four spacings of the lower half of the modes. The modes have Bose–Einstein statistics, and the structure is frozen at every temperature. Anharmonicity, the long free paths of sound waves, any electrons' heat and a film's interfaces are left out.", "known_error": "It usually reads low, and it failed its check on changes. For about 35 chalcogenide glasses and films at room temperature, it gave a median of about 0.75 of the measured value, and 0.6 to 1.15 for eight in ten. Most bulk selenides read about 0.7, as did Ge₂Sb₂Te₅, the best-measured film, while one laboratory's films and two Te-rich glasses mostly read high. It followed the changes among bulk Ge–Ga–Se glasses, but among like tellurides it did worse than assuming none. Other temperatures are unchecked, and many such glasses soften or crystallise below 600 K.", "numerical_tests": "In tests on about ten chalcogenide cells, another k-point moved the value at 300 K by up to 4%, and the recommended 500 eV by about 1% at most. Leaving out the Born charges' forces lowered it by 2 to 6%. VASP's force constants, with our own sum, gave 7% more in one cell. Twice the atoms moved GeSe₂'s by −1 ± 3%.", "at_300_k_w_per_m_k": 0.178, "its_standard_error_over_the_cells": 0.007, "by_cell_at_300_k_w_per_m_k": {"1": 0.164, "2": 0.155, "3": 0.196, "4": 0.178, "5": 0.179, "6": 0.196}, "thermal_diffusivity_at_300_k_mm2_per_s": 0.137, "by_temperature_w_per_m_k": {"100 K": 0.145, "150 K": 0.161, "200 K": 0.17, "250 K": 0.175, "300 K": 0.178, "400 K": 0.181, "500 K": 0.183, "600 K": 0.184}}, "minimum_thermal_conductivity": {"method": "Cahill and Pohl's formula, for comparison, with the speeds of sound from Voigt's averages of VASP's r²SCAN+rVV10 elastic constants. For those a learned potential proposed how the ions follow a strain.", "known_error": "It reads high. For about 35 chalcogenides, the value at 300 K was a median 1.3 times the measured one, and 1.1 to 2.1 for eight in ten. Such cells' Young's moduli average about 14% under the measured ones, so the speeds are probably a little low.", "longitudinal_and_transverse_speeds_km_per_s": [2.5, 1.37], "at_300_k_w_per_m_k": 0.31, "at_high_temperature_w_per_m_k": 0.31}, "thermodynamics": {"method": "Our harmonic sums over the same r²SCAN+rVV10 modes of our DFT code, at constant volume.", "known_error": "They weren't checked against measurements. They leave out anharmonicity, expansion, the glass transition and the configurational entropy.", "heat_capacity_j_per_g_k": {"100 K": 0.252, "150 K": 0.326, "200 K": 0.372, "250 K": 0.399, "300 K": 0.417, "400 K": 0.436, "500 K": 0.446, "600 K": 0.452}, "vibrational_entropy_at_300_k_j_per_k_and_mole_of_atoms": 33.0, "zero_point_energy_mev_per_atom": 39.1}, "vibrations": {"method": "Our sums over the same harmonic r²SCAN+rVV10 modes and Allen–Feldman diffusivities of our DFT code, with the cells pooled. A participation ratio is 1 where all atoms share a mode's energy equally.", "known_error": "They weren't checked against measurements. In four cells of various glasses, VASP's wavenumbers agreed within about 5 cm⁻¹ (root mean square). So small a cell describes the lowest band poorly, and overstates a localised mode's participation ratio.", "columns": ["per cent of the modes", "their mean diffusivity in mm²/s", "per cent of the conductivity at 300 K", "their mean participation ratio at Γ", "per cent of the infrared intensity at Γ, by the Born charges of every cell"], "by_wavenumber_per_cm": {"0 to 50": [9.9, 0.381, 30.5, 0.41, 0.2], "50 to 100": [17.6, 0.227, 32.0, 0.43, 1.0], "100 to 150": [16.8, 0.141, 18.8, 0.4, 3.8], "150 to 200": [10.8, 0.079, 6.6, 0.27, 4.8], "200 to 250": [5.7, 0.016, 0.7, 0.1, 4.8], "250 to 300": [6.4, 0.015, 0.7, 0.07, 7.4], "300 to 350": [9.1, 0.041, 2.4, 0.12, 29.9], "350 to 400": [14.0, 0.073, 6.4, 0.19, 37.1], "400 to 450": [8.7, 0.037, 1.9, 0.12, 10.2], "450 to 500": [0.9, 0.002, 0.0, 0.02, 0.7], "500 to 550": [0.1, 0.0, 0.0, 0.02, 0.0]}}, "dielectric_response": {"method": "Perturbation theory in r²SCAN+rVV10 by our DFT code, on one shifted k-point, with the ions' part from the harmonic modes at Γ. One soft mode can dominate that part in a cell, so these are medians over every cell.", "known_error": "These weren't checked against measurements, and defect levels in a quenched cell's gap can inflate them. In 99 chalcogenide cells the electronic constant was a median 6% above that of a method in VASP, and the static one 9%.", "electronic_dielectric_constant": 4.91, "static_dielectric_constant": 6.6, "mean_born_charges_e": {"Ge": 2.46, "S": -1.19, "Se": -0.69}}, "run_times": ["r²SCAN+rVV10 relaxation, perturbation theory with a field and Allen–Feldman sums in our DFT code, 6 runs (100 atoms): 457 to 857 s each on 16 vCPUs (AMD EPYC)."]}